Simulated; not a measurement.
{"fragment": "CNH", "formula": "CHN", "covered_by": "C*, 4 in the cell, or 4.0 a nm²", "face": "Rh(111)", "about": "Part of a network of reactions for the thermal atomic layer deposition of Rh on itself. The slab was cut from the crystal at rev-vdW-DF2's lattice (a = 3.811 Å), and is 6.6 Å thick, with its lowest 50% of atoms held. In rev-vdW-DF2's tests of this slab with Cl, CO and an adatom, a finer k-mesh than the energies' moved an energy of adsorption by up to 0.01 eV (0.6%), a wider cell (where the site was the same) by 0.04 eV (2.1%), and more held layers by 0.06 eV (3.0%), where the percentages are of those energies' mean size. The clean slab has no moment in rev-vdW-DF2, but r²SCAN+rVV10 has a magnetic state that is 3 meV an atom lower, which isn't used.", "method": "Plane-wave PAW DFT in our DFT code. rev-vdW-DF2 made the structures and vibrations, from starts that learned potentials proposed, and r²SCAN+rVV10, optB88-vdW and RPBE are single points on those structures. optB88-vdW is close kin to rev-vdW-DF2, so their agreement shows little. RPBE has no dispersion, so it binds large fragments too weakly, to the slab and to each other. A star marks what is adsorbed. Energies are electronic, with no zero-point energy unless they say so. PET-MAD ran with D3 dispersion. The slab is Rh64, with its lowest 32 atoms held, in a cell of 1.01 nm² by 25 Å, with a dipole correction. Its k-mesh is 2×2 shifted for structures and 3×3 shifted for energies, which are extrapolated from a Gaussian smearing of 0.2 eV. Each energy had a search for lower electronic states. rev-vdW-DF2's also tested for a magnet, and the other methods have spin only where it found one. In a bond or a structure the slab's atoms are marked (s) and the layer's (l), and z is from the slab's highest atom under the layer alone. Atoms count as bonded within 1.22 times the sum of their covalent radii plus 0.1 Å, and hollows of different stacking aren't told apart. Wavenumbers are with the slab held still, so by the reduced mass the stretch of a bond to one of its atoms is too low, by up to about half where that atom is much the lighter. The layer is held still too, so the stretch of a heavy atom's bond to one of its light atoms can be several times too low. The layer's copies are spectators, and whatever the equation names is added to them. Every structure has that same count, which stay whole on the slab but are arranged anew, and its energy is taken against the layer alone, as its own search arranged it, which needn't be the lowest way. What is added can squeeze the spectators into the rest of a small cell, which can cost more than on a wide face at this coverage. Only a metal atom that is added, bare or in a complex, may bond to spectators, and not if one of its ligands is their like. Any other bond to one counts as another species, and so as another step. Whether such a layer would form, or last at a process's temperature, isn't tested here.", "the_layer_alone_in_rev-vdW-DF2": {"copies_by_their_bonds": {"C to 3 Rh": 4}}, "known_errors": ["Against 9 binding energies of H, O and small molecules on Ru, Rh and Ir, derived from measurements, the mean absolute error was 0.33 eV (29% of the mean size) in rev-vdW-DF2, 0.49 (43%) in r²SCAN+rVV10, 0.33 (29%) in optB88-vdW and 0.29 (25%) in RPBE. In rev-vdW-DF2, all of them were too strong. RPBE's error is mostly that of NH₃ and two alkanes, which it binds too weakly or not at all. In rev-vdW-DF2, 7 differences between them of over 0.2 eV (0.61 on average) were 25% off, and 100% had the right sign. So rev-vdW-DF2 missed our pass mark (0.2 eV and 25%, with differences under 50% off and 85% right in sign). Trends between faces are barely tested. No measured case had a halogen, a precursor or a large ligand, or was on Mo or a compound.", "That check is of clean faces. Among spectators only two values were checked, water's binding among O on Ru and CO's barrier to burning among O on Rh (with 0.44 of a layer, against the measured 0.5), and the mean absolute error was 0.18 eV (20% of the mean size) in rev-vdW-DF2, 0.33 (37%) in r²SCAN+rVV10, 0.18 (21%) in optB88-vdW and 0.27 (30%) in RPBE. These are too few for a pass.", "A lower arrangement may exist. A fragment that is no step's reactant has seldom had such a start.", "Of 161 random states and tops on covered faces, a search twice as long from another seed found one lower by over 0.1 eV for 29 (18%), by 1.12 eV at most, and only a higher one for 25. It found one for 1 of the 2 that had none.", "In 14 random cases with no spin in the narrower cells, VASP's r²SCAN+rVV10 gave the saddles' heights over their two ends within 0.008 eV of this program's on average (1.0% of their mean size), and 0.04 eV at worst."], "search": "The learned potential PET-MAD relaxed 56 starts, and then 32 changes to the lowest. Some were set aside, as it bonded to a spectator (1 start). Another learned potential relaxed the lowest again. DFT relaxed 5 of the proposed structures.", "reaction": "CH4(g) + NH3(g) → CNH* + 3 H2(g)", "its_energy_eV": {"covered": {"rev-vdW-DF2": 1.77, "r²SCAN+rVV10": 1.98, "optB88-vdW": 1.75, "RPBE": 2.36, "range": "0.61 eV, 31% of their mean size (0.23 eV without RPBE)", "signs": "agree"}, "clean": {"rev-vdW-DF2": 1.48, "r²SCAN+rVV10": 1.65, "optB88-vdW": 1.48, "RPBE": 2.09}}, "rise_from_the_clean_face_eV": {"rev-vdW-DF2": 0.28, "r²SCAN+rVV10": 0.32, "optB88-vdW": 0.27, "RPBE": 0.27, "range": "0.05 eV, 18% of their mean size (0.05 eV without RPBE)", "signs": "agree"}, "in_rev-vdW-DF2": {"bonded": "C to 3 Rh", "bonded_on_the_clean_face": "C to 3 Rh", "bonds_to_the_slab_Å": {"C1–Rh(s)": [2.05, 2.08, 2.14]}, "own_bonds_Å": {"C1–N2": 1.23, "N2–H3": 1.02}, "bader_charge_e": -0.19, "bader_charges_e": {"C1": 0.54, "N2": -1.18, "H3": 0.44}, "work_function_eV": {"the_layer_alone": 5.79, "with_it": 5.48}, "wavenumbers_cm-1": "125 155 226 235 351 353 710 1683 3454", "to_the_nearest_spectators_Å": ["C1–C(l) 3.25", "C1–C(l) 3.27", "C1–C(l) 4.10"], "structure_Å": "C1 0.00 0.00 1.48; N2 0.05 -0.23 2.69; H3 -0.75 -0.37 3.31; Rh(s) -0.01 -1.51 -0.04; Rh(s) -1.34 0.80 0.10; Rh(s) 1.30 0.80 0.11; C(l) 2.76 1.65 1.03; C(l) -2.79 1.65 1.03; C(l) 2.67 -3.08 0.99"}, "run_times": ["a search for a fragment's layers with the learned potential PET-MAD (78 atoms): 1,250 s on 16 vCPUs (AMD EPYC).", "anneals by molecular dynamics, and relaxations with a learned potential, and not DFT (68 atoms): 136 s on one shared H100.", "relaxations with a learned potential, and not DFT, 2 runs (68 to 71 atoms): 1 to 2 s each on one shared H100.", "rev-vdW-DF2 relaxation of a slab in our DFT code, 9 runs (68 to 71 atoms): 26 to 138 s each on 16 vCPUs (AMD EPYC, Intel Xeon).", "rev-vdW-DF2 single point on a slab in our DFT code, with a search for lower electronic states, 5 runs (68 to 71 atoms): 36 to 513 s each on 16 vCPUs (AMD EPYC, Intel Xeon).", "a search for a fragment's poses with the learned potential PET-MAD (67 atoms): 132 s on 16 vCPUs (AMD EPYC).", "a search for a fragment's poses among spectators with the learned potential PET-MAD (71 atoms): 202 s on 16 vCPUs (Intel Xeon).", "r²SCAN+rVV10 single point on a slab in our DFT code, with a search for lower electronic states, 2 runs (68 to 71 atoms): 257 to 338 s each on 16 vCPUs (AMD EPYC, Intel Xeon).", "optB88-vdW single point on a slab in our DFT code, with a search for lower electronic states, 2 runs (68 to 71 atoms): 57 to 148 s each on 16 vCPUs (AMD EPYC, Intel Xeon).", "RPBE single point on a slab in our DFT code, with a search for lower electronic states, 2 runs (68 to 71 atoms): 39 to 93 s each on 16 vCPUs (AMD EPYC, Intel Xeon).", "rev-vdW-DF2 force constants of an adsorbate by finite differences in our DFT code (71 atoms): 554 s on 16 vCPUs (Intel Xeon)."]}